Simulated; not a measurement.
{"formula": "Sr11InP9", "space_group": "Iba2", "property": "electric field gradients and quadrupole couplings", "method": {"name": "r²SCAN+rVV10", "program": "dft", "known_error": "In our tests on 74 crystals, 83 quadrupole couplings of various elements lay typically 10% from the measured ones, and within 25% four times in five, though small ones can be far off."}, "notes": ["The gradients are for atoms at rest. Vzz is the tensor's principal value of largest size. A coupling is the size of eQVzz/h, for the isotope's tabulated quadrupole moment Q (Stone, IAEA, INDC(NDS)-0833, 2021). A site's number counts its element's sites in the structure's order.", "Spin–orbit coupling is left out, which can move the gradients at and beside In. In our tests it moved some heavy elements' by next to nothing, and Bi's in Bi₂Se₃ by over half.", "The remaining notes are on the crystal's structure and ground state.", "The gap in r²SCAN+rVV10 is typically 20 to 30% too narrow, by our tests."], "structure": {"cell": {"a": 11.481, "b": 12.326, "c": 16.079}, "sites": [["Sr", "4a", 0, 0, 0], ["Sr", "8c", 0.0797, 0.2784, 0.0244], ["Sr", "8c", 0.0936, 0.2749, 0.3375], ["Sr", "8c", 0.1541, 0.182, 0.6789], ["Sr", "8c", 0.1829, 0.4474, 0.5523], ["Sr", "8c", 0.1863, 0.4461, 0.812], ["In", "4a", 0, 0, 0.283], ["P", "4b", 0, 0.5, 0.4302], ["P", "8c", 0.0281, 0.412, 0.1834], ["P", "8c", 0.1279, 0.1168, 0.1789], ["P", "8c", 0.1403, 0.1344, 0.8653], ["P", "8c", 0.1721, 0.1785, 0.499]], "relaxed_in": "r²SCAN+rVV10", "starting_structure": "a guess, made by putting other elements into another crystal's structure, and relaxing or resizing it with learned potentials"}, "values": {"sites": {"Sr1": {"Vzz_1e21_V_per_m2": -11.3, "asymmetry": 0.37, "isotope": "87Sr", "quadrupole_coupling_size_MHz": 83.1, "highest_NQR_line_MHz": 13.7}, "Sr2": {"Vzz_1e21_V_per_m2": -5.49, "asymmetry": 0.73, "isotope": "87Sr", "quadrupole_coupling_size_MHz": 40.5, "highest_NQR_line_MHz": 6.45}, "Sr3": {"Vzz_1e21_V_per_m2": -6.88, "asymmetry": 0.54, "isotope": "87Sr", "quadrupole_coupling_size_MHz": 50.7, "highest_NQR_line_MHz": 8.25}, "Sr4": {"Vzz_1e21_V_per_m2": -10.9, "asymmetry": 0.25, "isotope": "87Sr", "quadrupole_coupling_size_MHz": 80.2, "highest_NQR_line_MHz": 13.3}, "Sr5": {"Vzz_1e21_V_per_m2": -7.57, "asymmetry": 0.28, "isotope": "87Sr", "quadrupole_coupling_size_MHz": 55.8, "highest_NQR_line_MHz": 9.24}, "Sr6": {"Vzz_1e21_V_per_m2": -8.42, "asymmetry": 0.76, "isotope": "87Sr", "quadrupole_coupling_size_MHz": 62.1, "highest_NQR_line_MHz": 9.85}, "In": {"Vzz_1e21_V_per_m2": -4.6, "asymmetry": 0.34, "Vzz_axis": "at 88° to its shortest bond (to P)", "isotope": "115In", "quadrupole_coupling_size_MHz": 85.9, "highest_NQR_line_MHz": 14.2}, "P1": {"Vzz_1e21_V_per_m2": 3.55, "asymmetry": 0.01}, "P2": {"Vzz_1e21_V_per_m2": 9.33, "asymmetry": 0.62}, "P3": {"Vzz_1e21_V_per_m2": 5.26, "asymmetry": 0.37}, "P4": {"Vzz_1e21_V_per_m2": 7.55, "asymmetry": 0.28}, "P5": {"Vzz_1e21_V_per_m2": 3.17, "asymmetry": 0.43}}}, "ground_state": {"method": "r²SCAN+rVV10", "program": "dft", "energy_above_hull_meV_per_atom": 0, "magnetic_order": "none"}, "notes_on_the_results": {"notes": ["By Löwdin's projections, In's p orbital along the axis of Vzz holds 0.65 electrons, and the two across it 0.61 each on average. These counts move charge from anions to cations, so they compare only between sites with like neighbours, and to about 0.03 electron. In our tests an imbalance of under 0.2 electron followed the gradient poorly."]}, "run_times": {"this_property": ["r²SCAN+rVV10 single point with electric field gradients (42 atoms, 45 k-points): 41 s on 16 vCPUs (AMD EPYC).", "r²SCAN+rVV10 single point (42 atoms, 45 k-points): 68 s on 16 vCPUs (AMD EPYC).", "Together these used 29 vCPU-minutes."]}}